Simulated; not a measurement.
{"formula": "InSn2Te3", "space_group": "Immm", "property": "plasma frequency and Fermi velocity", "method": {"name": "r²SCAN+rVV10", "program": "The DFT code and BoltzTraP2 26.3.1", "known_error": "In our tests on 28 metals, its plasma frequencies missed the measured ones by 13% in the median and were mostly too high, most of all in the magnets Fe and FeSn, at 1.7 and 2.6 times the measured."}, "notes": ["BoltzTraP2 interpolated the bands from 454 irreducible k-points. The sums over the Fermi surface are at 300 K, without spin–orbit coupling. The plasma frequency is Drude's, unscreened. All electrons are taken to have one mean free path λ, which isn't calculated. Correlations that make electrons heavier are left out."], "values": {"plasma_frequency_eV": 3.59, "rms_fermi_velocity_1e5_m_per_s": 6.33, "resistivity_times_mean_free_path_1e-16_ohm_m2": 27.1, "lowest_plasma_frequency_eV": 3.29, "highest_plasma_frequency_eV": 3.73, "resistivity_times_mean_free_path_along_best_axis_1e-16_ohm_m2": 24.6, "resistivity_times_mean_free_path_along_worst_axis_1e-16_ohm_m2": 30.7}, "structure": {"cell": {"a": 4.425, "b": 6.254, "c": 13.418}, "sites": [["In", "2a", 0, 0, 0], ["Sn", "4i", 0, 0, 0.3329], ["Te", "2d", 0.5, 0, 0.5], ["Te", "4j", 0.5, 0, 0.1646]], "relaxed_in": "r²SCAN+rVV10", "starting_structure": "a calculated one from the Alexandria database"}, "ground_state": {"method": "r²SCAN+rVV10", "program": "dft", "energy_above_hull_meV_per_atom": 27, "magnetic_order": "none"}, "notes_on_the_results": {"notes": ["The plasma frequency is 3.73 eV along c, 3.71 along b and 3.29 along a, with a root mean square of 3.59. On their own k-mesh, these sums have 0.38 states per eV and atom at the Fermi level.", "The resistivity times λ is 24.6 × 10⁻¹⁶ Ω m² along b, 26.7 along c and 30.7 along a, with a harmonic mean of 27.1."]}, "run_times": {"this_property": ["r²SCAN+rVV10 single point with band energies (6 atoms, 243 k-points, bands at 77 k-points): 15 s on 4 vCPUs (AMD EPYC).", "r²SCAN+rVV10 single point with band energies, 4 runs (6 atoms, 243 k-points): from 7 s (bands at 192 k-points) to 12 s (bands at 454 k-points) on 16 vCPUs (AMD EPYC), summing to 39 s.", "BoltzTraP2, band interpolation and Boltzmann transport, 3 runs (6 atoms, 2 bands): from 4 s (77 irreducible k-points) to 6 s (454 irreducible k-points) on 4 vCPUs (AMD EPYC), summing to 14 s.", "Together these used 12 vCPU-minutes."]}}